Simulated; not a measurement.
{"material": "amorphous B₃₃Si₃₁Ca₂₇Al₉ oxide", "nominal_atomic_percent": {"Al": 3.57, "B": 13.1, "Ca": 10.71, "O": 60.32, "Si": 12.3}, "how_its_cells_were_made": "The learned potential PET-MAD-S 1.6 cooled 6 melts of about 98 atoms (starting temperature 3700 to 4200 K) at 100 to 120 K/ps, with its pressure corrected to DFT's, to 45% of their starting temperature, and then to 300 K in a few ps. VASP, in r²SCAN+rVV10 without spin, then relaxed each glass's atoms and volume at 0 K. Springs kept the hot anions from pairing. So fast a quench leaves more disorder than a real glass has, and the composition may really crystallise or unmix.", "caution": "Some of these results are doubtful; see the notes after them.", "cell": "Number 1 of 6. One cell's values scatter about the glass's.", "atoms_in_the_cell": {"Al": 3, "B": 13, "Ca": 11, "O": 59, "Si": 12}, "structure": {"method": "A learned potential's quench, last relaxed in r²SCAN+rVV10 by our DFT code.", "cubic_cell_side_angstrom": 10.865, "positions_angstrom": {"Al": [[5.44, 4.24, 0.85], [10.03, 5.37, 8.56], [0.54, 8.07, 7.72]], "B": [[7.32, 4.38, 5.52], [8.48, 1.08, 10.36], [4.83, 3.93, 3.53], [1.5, 2.55, 3.8], [0.92, 5.54, 5.25], [0.97, 3.82, 7.01], [2.93, 8.18, 9.02], [8.21, 9.9, 9.08], [1.29, 9.95, 9.45], [3.17, 7.82, 2.31], [2.87, 4.49, 10.08], [5.44, 2.12, 8.42], [0.65, 5.3, 10.85]], "Ca": [[3.88, 0.97, 2.82], [6.62, 6.64, 3.11], [8.1, 6.56, 10.68], [4.18, 4.78, 6.93], [3.18, 9.03, 5.98], [6.06, 2.04, 5.57], [2.84, 1.81, 8.83], [8.87, 7.13, 5.73], [9.09, 2.12, 7.21], [6.64, 9.36, 0.92], [9.43, 4.4, 3.66]], "O": [[10.16, 6.88, 7.73], [1.76, 6.15, 4.35], [5.89, 7.12, 0.53], [4.89, 0.0, 0.98], [10.86, 7.82, 2.26], [7.07, 0.02, 4.19], [4.66, 2.22, 7.36], [1.79, 5.45, 10.13], [5.15, 2.55, 0.82], [0.35, 3.1, 4.08], [1.59, 4.8, 6.27], [6.59, 2.88, 8.61], [4.13, 5.25, 0.08], [6.13, 4.27, 6.14], [9.12, 9.64, 5.77], [6.95, 4.42, 10.82], [10.75, 3.97, 7.79], [1.11, 0.4, 9.95], [7.66, 5.51, 4.8], [4.04, 7.5, 9.45], [0.25, 9.32, 8.9], [6.55, 9.05, 5.64], [8.36, 4.81, 8.72], [0.68, 4.64, 1.23], [5.49, 4.66, 2.54], [2.15, 1.56, 4.58], [0.05, 0.62, 6.0], [0.2, 9.99, 3.85], [0.48, 2.03, 1.02], [8.77, 5.99, 2.03], [5.02, 2.63, 3.72], [2.35, 8.77, 2.92], [10.47, 5.66, 5.18], [8.58, 8.36, 1.06], [3.95, 6.87, 5.72], [0.66, 8.8, 6.11], [1.52, 2.54, 6.99], [7.72, 8.77, 9.22], [8.72, 2.47, 9.94], [8.61, 7.95, 3.72], [0.79, 10.26, 1.39], [3.28, 7.73, 0.97], [5.02, 1.25, 9.44], [7.49, 0.63, 6.69], [3.94, 4.63, 4.36], [10.33, 5.67, 10.28], [3.87, 6.92, 3.06], [3.33, 4.1, 8.86], [8.19, 3.28, 5.48], [8.61, 0.26, 9.02], [2.5, 0.16, 6.91], [9.47, 0.49, 0.33], [2.56, 3.27, 0.03], [4.45, 10.36, 4.53], [5.9, 8.76, 2.94], [7.17, 0.82, 0.06], [2.56, 9.4, 9.59], [2.26, 7.73, 7.93], [2.27, 2.83, 2.63]], "Si": [[0.79, 9.17, 2.58], [1.5, 3.24, 1.25], [3.38, 6.17, 4.42], [5.87, 9.69, 4.21], [4.38, 6.91, 0.06], [7.63, 10.31, 5.66], [9.22, 7.55, 2.3], [5.57, 1.17, 0.14], [0.18, 0.56, 0.45], [7.64, 3.64, 9.58], [10.66, 9.96, 5.41], [1.62, 1.18, 6.09]]}}, "density": {"method": "The volume that VASP's r²SCAN+rVV10 gave after the learned potential's quench.", "known_error": "It was 4% from the measured density (root mean square) in 45 oxide glasses and dense films.", "g_per_cm3": 2.52}, "thermal_conductivity": {"method": "Calculated by the harmonic theory of Allen and Feldman, in r²SCAN+rVV10 without spin, by our plane-wave PAW DFT code. That relaxed the cell's atoms again at its volume, to 0.003 eV/Å, and found its force constants by perturbation theory, at 500 eV and Γ. They were interpolated to 4×4×4 wavevectors, with the long-ranged forces of the Born charges. A mode's diffusivity sums its couplings to the others by the heat flux, and we gave that sum's delta function a Gaussian's standard deviation of 1.5 meV, which is four spacings of the lower half of the modes. The modes have Bose–Einstein statistics, and the structure is frozen at every temperature. Anharmonicity, the long free paths of sound waves, any electrons' heat and a film's interfaces are left out.", "known_error": "It usually reads low, and it failed its check on films. For about 55 bulk oxide glasses at room temperature, it gave a median 0.8 of the measured value, and 0.65 to 1.1 for eight in ten. About a quarter of those were measured as diffusivities, which we multiplied by our own heat capacities. For 19 oxide and nitride films the median was 0.8 too, but that range was 0.5 to 1.6, and it predicted the changes between one laboratory's films no better than assuming none. In–Zn and In–Ga–Zn oxides read 0.45 to 0.75, and no oxide of Hf or Zr could be checked. Other temperatures are nearly unchecked, and the cold values can be much lower still, as Si₃N₄'s was at 100 K.", "at_300_k_w_per_m_k": 0.723, "along_x_y_and_z_at_300_k_w_per_m_k": [0.721, 0.762, 0.687], "by_temperature_w_per_m_k": {"100 K": 0.41, "150 K": 0.542, "200 K": 0.625, "250 K": 0.682, "300 K": 0.723, "400 K": 0.777, "500 K": 0.811, "600 K": 0.832}}, "dielectric_response": {"method": "Perturbation theory in r²SCAN+rVV10 by our DFT code, on a shifted 2×2×2 mesh, with the ions' part from the harmonic modes at Γ. One soft mode can dominate that part in a cell.", "known_error": "These weren't themselves checked against measurements. In 356 oxide cells both constants were a median 2% above those of a method in VASP, whose static constant erred by about 25% against measured oxides. That one was 1.6 to 1.8 times too high for five of nine films with much La or Zr, and only 0.4 to 0.6 of the four highest measured constants, those of Nb₂O₅, SrTa₂O₆, LaLuO₃ and a bismuth borate.", "electronic_dielectric_constant": 2.49, "static_dielectric_constant": 6.78, "mean_born_charges_e": {"Al": 2.65, "B": 2.16, "Ca": 2.36, "O": -1.67, "Si": 3.07}}, "notes_on_the_results": {"caution": ["In this cell, as last relaxed in r²SCAN+rVV10 by our DFT code, boron has only two neighbours within 2 Å at 1 of 13 sites. The learned potential's fast quench often leaves such atoms, which a real glass needn't have. In r²SCAN+rVV10, cells with them typically have a harmonic mode at 1,800 to 2,100 cm⁻¹, which cells without them lack."]}, "run_times": ["r²SCAN+rVV10 relaxation, perturbation theory with a field and Allen–Feldman sums in our DFT code (98 atoms): 359 s on 16 vCPUs (AMD EPYC)."]}